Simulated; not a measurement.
{"material": "amorphous B₀.₈Hf₀.₂O₁.₆ on GaN", "family": "amorphous insulators on GaN and silicon carbide", "design": {"channel": "GaN", "host": "B", "guest": "Hf", "share": 0.2, "nitrogen": 0}, "what": "one periodic stack of amorphous B₀.₈Hf₀.₂O₁.₆ and GaN(0001), with two interfaces", "formula": "Ga120Hf10B40H18N120O89", "method": "Quenched from the melt with the learned potential PET-MAD, and partly relaxed in r²SCAN with the channel's inner planes held. The barriers use this stack's line-up, HSE06 edges for the channel, and dielectric-dependent PBE0 edges for the vibrating glass. The channel is two mirrored halves, whose backs are capped with hydrogen and face each other across a gap.", "check_against_measurements": {"summary": "Barriers for holes were compared with 18 photoemission values from three groups, mostly of simple oxides on GaN. A change of insulator within one group's values was 0.63 eV off, against 1.03 eV for predicting no change, but among the metal oxides alone it was hardly better than predicting no change. Barriers for electrons failed the same check (1.6 eV off, no better than no change), and oxynitrides, the interface's own dipole and the other properties are unchecked.", "properties": {"barrier for holes": {"bar": "missed, with an error in a change of 0.63 eV, where 0.5 was allowed and predicting no change gives 1.03", "least_change_taken_as_resolved": "0.65 eV"}}, "failed": {"barrier for electrons": "an error in a change of 1.63 eV, against a bar of 0.50 and 1.60 for predicting no change"}}, "known_limit": "Against 12 measured cases on GaN and SiC, ten of this method's conduction edges were within about 0.8 eV, as often high as low. MgO's was about 3 eV too low, and that of an oxide of Al and Ti 1.5 eV too high. So a change in the barrier for electrons between insulators was no better than predicting none.", "caveats": ["By our own rule, a cell is partly crystallised if its cations' strongest Bragg peak is over half a perfect crystal's. Glassy ones have 0.15 to 0.4 of it, and some lie between.", "The hybrid's gaps of these glasses can miss those of real films by about 2 eV either way. Silica's is 9.9 eV against a measured 8.9 (Afanas'ev and Stesmans, 2000), and MgO's barriers on GaN are 2.3 eV for holes and 0.1 for electrons, against a measured 1.2 and 2.8 (Supardan and colleagues, 2019)."], "quench_ps": 13.8, "partly_crystallised": false, "strongest_bragg_peak_of_the_cations": 0.173, "barriers_ev": {"electrons": 3.888, "holes": 1.994}, "r2scan_gap_at_one_k_point_ev": 2.086, "largest_force_left_ev_angstrom": 0.334, "structure_from_learned_potential": {"lattice_angstrom": [[9.567, 5.524, 0.0], [-9.567, 5.524, 0.0], [0.0, 0.0, 47.945]], "sites_fractional": [["Ga", 0.9901, 0.4898, 0.5875], ["Ga", 0.1616, 0.8259, 0.5823], ["Ga", 0.9959, 0.9989, 0.5844], ["Ga", 0.169, 0.3275, 0.5809], ["Ga", 0.3382, 0.6691, 0.5846], ["Ga", 0.3308, 0.1576, 0.5839], ["Ga", 0.5029, 0.5006, 0.5847], ["Ga", 0.6771, 0.8342, 0.5867], ["Ga", 0.5055, 0.9966, 0.5862], ["Ga", 0.6614, 0.3297, 0.5834], ["Ga", 0.8339, 0.6641, 0.5853], ["Ga", 0.8273, 0.1577, 0.5848], ["N", 0.1611, 0.6587, 0.5732], ["N", 0.3328, 0.9916, 0.573], ["N", 0.1668, 0.1603, 0.5714], ["N", 0.3313, 0.4987, 0.5715], ["N", 0.508, 0.8326, 0.5724], ["N", 0.4912, 0.328, 0.5714], ["N", 0.6686, 0.6628, 0.5714], ["N", 0.834, 0.9985, 0.5699], ["N", 0.6648, 0.1659, 0.5706], ["N", 0.8306, 0.4955, 0.5714], ["N", 0.001, 0.8336, 0.5713], ["N", 0.9996, 0.3264, 0.5728], ["Ga", 0.1652, 0.6643, 0.5313], ["Ga", 0.3343, 0.9991, 0.531], ["Ga", 0.1661, 0.1648, 0.5303], ["Ga", 0.3339, 0.5006, 0.5306], ["Ga", 0.5027, 0.8341, 0.5315], ["Ga", 0.4993, 0.3333, 0.5308], ["Ga", 0.6675, 0.6669, 0.5312], ["Ga", 0.8327, 0.9996, 0.5305], ["Ga", 0.6667, 0.1667, 0.5308], ["Ga", 0.8332, 0.4997, 0.5312], ["Ga", 0.9992, 0.8332, 0.5307], ["Ga", 0.9985, 0.3321, 0.5313], ["N", 0.0, 0.5, 0.5177], ["N", 0.1667, 0.8333, 0.5177], ["N", 0.0, 0.0, 0.5177], ["N", 0.1667, 0.3333, 0.5177], ["N", 0.3333, 0.6667, 0.5177], ["N", 0.3333, 0.1667, 0.5177], ["N", 0.5, 0.5, 0.5177], ["N", 0.6667, 0.8333, 0.5177], ["N", 0.5, 0.0, 0.5177], ["N", 0.6667, 0.3333, 0.5177], ["N", 0.8333, 0.6667, 0.5177], ["N", 0.8333, 0.1667, 0.5177], ["Ga", 0.0, 0.5, 0.4769], ["Ga", 0.1667, 0.8333, 0.4769], ["Ga", 0.0, 0.0, 0.4769], ["Ga", 0.1667, 0.3333, 0.4769], ["Ga", 0.3333, 0.6667, 0.4769], ["Ga", 0.3333, 0.1667, 0.4769], ["Ga", 0.5, 0.5, 0.4769], ["Ga", 0.6667, 0.8333, 0.4769], ["Ga", 0.5, 0.0, 0.4769], ["Ga", 0.6667, 0.3333, 0.4769], ["Ga", 0.8333, 0.6667, 0.4769], ["Ga", 0.8333, 0.1667, 0.4769], ["N", 0.1667, 0.6667, 0.4635], ["N", 0.3333, 1.0, 0.4635], ["N", 0.1667, 0.1667, 0.4635], ["N", 0.3333, 0.5, 0.4635], ["N", 0.5, 0.8333, 0.4635], ["N", 0.5, 0.3333, 0.4635], ["N", 0.6667, 0.6667, 0.4635], ["N", 0.8333, 1.0, 0.4635], ["N", 0.6667, 0.1667, 0.4635], ["N", 0.8333, 0.5, 0.4635], ["N", 0.0, 0.8333, 0.4635], ["N", 1.0, 0.3333, 0.4635], ["Ga", 0.1667, 0.6667, 0.4227], ["Ga", 0.3333, 1.0, 0.4227], ["Ga", 0.1667, 0.1667, 0.4227], ["Ga", 0.3333, 0.5, 0.4227], ["Ga", 0.5, 0.8333, 0.4227], ["Ga", 0.5, 0.3333, 0.4227], ["Ga", 0.6667, 0.6667, 0.4227], ["Ga", 0.8333, 1.0, 0.4227], ["Ga", 0.6667, 0.1667, 0.4227], ["Ga", 0.8333, 0.5, 0.4227], ["Ga", 0.0, 0.8333, 0.4227], ["Ga", 1.0, 0.3333, 0.4227], ["N", 0.0, 0.5, 0.4093], ["N", 0.1667, 0.8333, 0.4093], ["N", 0.0, 0.0, 0.4093], ["N", 0.1667, 0.3333, 0.4093], ["N", 0.3333, 0.6667, 0.4093], ["N", 0.3333, 0.1667, 0.4093], ["N", 0.5, 0.5, 0.4093], ["N", 0.6667, 0.8333, 0.4093], ["N", 0.5, 0.0, 0.4093], ["N", 0.6667, 0.3333, 0.4093], ["N", 0.8333, 0.6667, 0.4093], ["N", 0.8333, 0.1667, 0.4093], ["Ga", 0.0, 0.5, 0.3685], ["Ga", 0.1667, 0.8333, 0.3685], ["Ga", 0.0, 0.0, 0.3685], ["Ga", 0.1667, 0.3333, 0.3685], ["Ga", 0.3333, 0.6667, 0.3685], ["Ga", 0.3333, 0.1667, 0.3685], ["Ga", 0.5, 0.5, 0.3685], ["Ga", 0.6667, 0.8333, 0.3685], ["Ga", 0.5, 0.0, 0.3685], ["Ga", 0.6667, 0.3333, 0.3685], ["Ga", 0.8333, 0.6667, 0.3685], ["Ga", 0.8333, 0.1667, 0.3685], ["N", 0.1667, 0.6667, 0.3552], ["N", 0.3333, 1.0, 0.3552], ["N", 0.1667, 0.1667, 0.3552], ["N", 0.3333, 0.5, 0.3552], ["N", 0.5, 0.8333, 0.3552], ["N", 0.5, 0.3333, 0.3552], ["N", 0.6667, 0.6667, 0.3552], ["N", 0.8333, 1.0, 0.3552], ["N", 0.6667, 0.1667, 0.3552], ["N", 0.8333, 0.5, 0.3552], ["N", 0.0, 0.8333, 0.3552], ["N", 1.0, 0.3333, 0.3552], ["H", 0.3333, 1.0, 0.3339], ["H", 0.1667, 0.1667, 0.3339], ["H", 0.3333, 0.5, 0.3339], ["H", 0.5, 0.8333, 0.3339], ["H", 0.6667, 0.6667, 0.3339], ["H", 0.6667, 0.1667, 0.3339], ["H", 0.8333, 0.5, 0.3339], ["H", 0.0, 0.8333, 0.3339], ["H", 1.0, 0.3333, 0.3339], ["Ga", 0.0045, 0.5033, 0.9988], ["Ga", 0.1682, 0.835, 0.9994], ["Ga", 0.0028, 0.0039, 0.004], ["Ga", 0.1698, 0.3331, 0.0007], ["Ga", 0.3387, 0.6689, 0.9993], ["Ga", 0.3395, 0.1685, 0.9993], ["Ga", 0.5097, 0.5043, 0.0], ["Ga", 0.6714, 0.8351, 0.998], ["Ga", 0.5056, 0.0016, 0.9995], ["Ga", 0.672, 0.3326, 0.9999], ["Ga", 0.8314, 0.6624, 0.001], ["Ga", 0.8353, 0.1696, 0.0058], ["N", 0.1718, 0.6712, 0.0129], ["N", 0.3353, 0.9998, 0.0127], ["N", 0.1701, 0.167, 0.0136], ["N", 0.3378, 0.4999, 0.0128], ["N", 0.5049, 0.8352, 0.0127], ["N", 0.5047, 0.3351, 0.0132], ["N", 0.6712, 0.6724, 0.0146], ["N", 0.836, 0.0021, 0.0134], ["N", 0.6694, 0.166, 0.0153], ["N", 0.8379, 0.4986, 0.0136], ["N", 0.0, 0.8347, 0.0128], ["N", 0.0032, 0.335, 0.0138], ["Ga", 0.1678, 0.6675, 0.0536], ["Ga", 0.3336, 0.9999, 0.0536], ["Ga", 0.1683, 0.1676, 0.0546], ["Ga", 0.335, 0.5008, 0.0537], ["Ga", 0.5006, 0.8336, 0.0535], ["Ga", 0.5008, 0.334, 0.0538], ["Ga", 0.6669, 0.6674, 0.0543], ["Ga", 0.8322, 0.9985, 0.0551], ["Ga", 0.6656, 0.1666, 0.0553], ["Ga", 0.8339, 0.4991, 0.054], ["Ga", 0.0, 0.8322, 0.0544], ["Ga", 0.0014, 0.3352, 0.0547], ["N", 0.0, 0.5, 0.0675], ["N", 0.1667, 0.8333, 0.0675], ["N", 0.0, 0.0, 0.0675], ["N", 0.1667, 0.3333, 0.0675], ["N", 0.3333, 0.6667, 0.0675], ["N", 0.3333, 0.1667, 0.0675], ["N", 0.5, 0.5, 0.0675], ["N", 0.6667, 0.8333, 0.0675], ["N", 0.5, 0.0, 0.0675], ["N", 0.6667, 0.3333, 0.0675], ["N", 0.8333, 0.6667, 0.0675], ["N", 0.8333, 0.1667, 0.0675], ["Ga", 0.0, 0.5, 0.1083], ["Ga", 0.1667, 0.8333, 0.1083], ["Ga", 0.0, 0.0, 0.1083], ["Ga", 0.1667, 0.3333, 0.1083], ["Ga", 0.3333, 0.6667, 0.1083], ["Ga", 0.3333, 0.1667, 0.1083], ["Ga", 0.5, 0.5, 0.1083], ["Ga", 0.6667, 0.8333, 0.1083], ["Ga", 0.5, 0.0, 0.1083], ["Ga", 0.6667, 0.3333, 0.1083], ["Ga", 0.8333, 0.6667, 0.1083], ["Ga", 0.8333, 0.1667, 0.1083], ["N", 0.1667, 0.6667, 0.1217], ["N", 0.3333, 1.0, 0.1217], ["N", 0.1667, 0.1667, 0.1217], ["N", 0.3333, 0.5, 0.1217], ["N", 0.5, 0.8333, 0.1217], ["N", 0.5, 0.3333, 0.1217], ["N", 0.6667, 0.6667, 0.1217], ["N", 0.8333, 1.0, 0.1217], ["N", 0.6667, 0.1667, 0.1217], ["N", 0.8333, 0.5, 0.1217], ["N", 0.0, 0.8333, 0.1217], ["N", 1.0, 0.3333, 0.1217], ["Ga", 0.1667, 0.6667, 0.1625], ["Ga", 0.3333, 1.0, 0.1625], ["Ga", 0.1667, 0.1667, 0.1625], ["Ga", 0.3333, 0.5, 0.1625], ["Ga", 0.5, 0.8333, 0.1625], ["Ga", 0.5, 0.3333, 0.1625], ["Ga", 0.6667, 0.6667, 0.1625], ["Ga", 0.8333, 1.0, 0.1625], ["Ga", 0.6667, 0.1667, 0.1625], ["Ga", 0.8333, 0.5, 0.1625], ["Ga", 0.0, 0.8333, 0.1625], ["Ga", 1.0, 0.3333, 0.1625], ["N", 0.0, 0.5, 0.1759], ["N", 0.1667, 0.8333, 0.1759], ["N", 0.0, 0.0, 0.1759], ["N", 0.1667, 0.3333, 0.1759], ["N", 0.3333, 0.6667, 0.1759], ["N", 0.3333, 0.1667, 0.1759], ["N", 0.5, 0.5, 0.1759], ["N", 0.6667, 0.8333, 0.1759], ["N", 0.5, 0.0, 0.1759], ["N", 0.6667, 0.3333, 0.1759], ["N", 0.8333, 0.6667, 0.1759], ["N", 0.8333, 0.1667, 0.1759], ["Ga", 0.0, 0.5, 0.2167], ["Ga", 0.1667, 0.8333, 0.2167], ["Ga", 0.0, 0.0, 0.2167], ["Ga", 0.1667, 0.3333, 0.2167], ["Ga", 0.3333, 0.6667, 0.2167], ["Ga", 0.3333, 0.1667, 0.2167], ["Ga", 0.5, 0.5, 0.2167], ["Ga", 0.6667, 0.8333, 0.2167], ["Ga", 0.5, 0.0, 0.2167], ["Ga", 0.6667, 0.3333, 0.2167], ["Ga", 0.8333, 0.6667, 0.2167], ["Ga", 0.8333, 0.1667, 0.2167], ["N", 0.1667, 0.6667, 0.23], ["N", 0.3333, 1.0, 0.23], ["N", 0.1667, 0.1667, 0.23], ["N", 0.3333, 0.5, 0.23], ["N", 0.5, 0.8333, 0.23], ["N", 0.5, 0.3333, 0.23], ["N", 0.6667, 0.6667, 0.23], ["N", 0.8333, 1.0, 0.23], ["N", 0.6667, 0.1667, 0.23], ["N", 0.8333, 0.5, 0.23], ["N", 0.0, 0.8333, 0.23], ["N", 1.0, 0.3333, 0.23], ["H", 0.3333, 1.0, 0.2513], ["H", 0.1667, 0.1667, 0.2513], ["H", 0.3333, 0.5, 0.2513], ["H", 0.5, 0.8333, 0.2513], ["H", 0.6667, 0.6667, 0.2513], ["H", 0.6667, 0.1667, 0.2513], ["H", 0.8333, 0.5, 0.2513], ["H", 0.0, 0.8333, 0.2513], ["H", 1.0, 0.3333, 0.2513], ["O", 0.2963, 0.1074, 0.6274], ["Hf", 0.6423, 0.6681, 0.7147], ["O", 0.9096, 0.755, 0.8511], ["O", 0.9847, 0.2992, 0.6753], ["O", 0.6169, 0.1967, 0.748], ["O", 0.1595, 0.222, 0.8156], ["B", 0.1178, 0.251, 0.7579], ["B", 0.1892, 0.2011, 0.7076], ["O", 0.1319, 0.2063, 0.7323], ["B", 0.7113, 0.7352, 0.7798], ["O", 0.784, 0.7415, 0.8018], ["O", 0.2267, 0.5093, 0.8691], ["O", 0.2885, 0.666, 0.7196], ["O", 0.9849, 0.9992, 0.6221], ["O", 0.9669, 0.1112, 0.9482], ["O", 0.8878, 0.9309, 0.8773], ["O", 0.5221, 0.0305, 0.6238], ["O", 0.0182, 0.1561, 0.7757], ["O", 0.0548, 0.5727, 0.86], ["O", 0.1265, 0.1981, 0.6833], ["O", 0.3214, 0.2074, 0.7069], ["O", 0.694, 0.659, 0.9246], ["O", 0.6899, 0.8492, 0.9605], ["B", 0.6591, 0.1063, 0.6315], ["O", 0.8531, 0.8836, 0.7207], ["O", 0.678, 0.8374, 0.7752], ["B", 0.6977, 0.6083, 0.9501], ["O", 0.9153, 0.096, 0.8223], ["B", 0.2011, 0.8247, 0.7977], ["B", 0.1786, 0.6873, 0.7128], ["O", 0.3657, 0.5288, 0.9159], ["O", 0.171, 0.6258, 0.6561], ["O", 0.281, 0.6017, 0.7865], ["O", 0.5213, 0.756, 0.738], ["O", 0.6174, 0.8384, 0.9081], ["O", 0.8155, 0.6357, 0.9636], ["O", 0.5585, 0.3776, 0.7536], ["B", 0.3557, 0.4576, 0.631], ["O", 0.1083, 0.1859, 0.8734], ["O", 0.2372, 0.9509, 0.7852], ["B", 0.3358, 0.5525, 0.8502], ["B", 0.0161, 0.7164, 0.7446], ["O", 0.4839, 0.5373, 0.6214], ["B", 0.055, 0.8556, 0.9451], ["O", 0.1039, 0.3184, 0.9174], ["O", 0.161, 0.3363, 0.9627], ["O", 0.0649, 0.724, 0.7992], ["B", 0.9947, 0.1867, 0.6814], ["O", 0.7457, 0.4384, 0.6609], ["B", 0.9269, 0.7195, 0.6456], ["O", 0.2148, 0.7938, 0.6897], ["O", 0.7631, 0.0926, 0.6198], ["B", 0.9785, 0.8924, 0.7285], ["O", 0.3714, 0.6604, 0.8327], ["B", 0.3182, 0.6878, 0.8091], ["O", 0.3157, 0.2079, 0.8601], ["B", 0.4293, 0.2676, 0.6865], ["O", 0.7028, 0.5496, 0.6992], ["B", 0.6977, 0.4249, 0.6907], ["O", 0.3969, 0.3021, 0.6611], ["B", 0.9621, 0.8816, 0.8624], ["O", 0.3336, 0.2542, 0.9168], ["Hf", 0.5317, 0.692, 0.9347], ["O", 0.7397, 0.8184, 0.6209], ["B", 0.9376, 0.4484, 0.8509], ["O", 0.5612, 0.543, 0.9628], ["O", 0.6634, 0.29, 0.9635], ["O", 0.5282, 0.0367, 0.9627], ["O", 0.1939, 0.3899, 0.7638], ["O", 0.8215, 0.099, 0.8997], ["B", 0.1533, 0.7474, 0.6618], ["O", 0.4835, 0.1733, 0.9309], ["B", 0.5615, 0.1653, 0.9525], ["B", 0.2877, 0.9994, 0.6468], ["O", 0.8947, 0.816, 0.6547], ["O", 0.3156, 0.1751, 0.9625], ["O", 0.3804, 0.131, 0.754], ["B", 0.9232, 0.51, 0.719], ["Hf", 0.9518, 0.4502, 0.6635], ["O", 0.356, 0.6611, 0.961], ["B", 0.0699, 0.2405, 0.9425], ["O", 0.401, 0.1809, 0.802], ["O", 0.9288, 0.3239, 0.8576], ["Hf", 0.8187, 0.941, 0.9184], ["O", 0.6169, 0.3329, 0.6199], ["B", 0.8101, 0.9291, 0.6962], ["O", 0.1513, 0.7657, 0.7355], ["B", 0.2909, 0.4833, 0.782], ["Hf", 0.8777, 0.6386, 0.8172], ["B", 0.1467, 0.5711, 0.8783], ["O", 0.2804, 0.3116, 0.622], ["O", 0.917, 0.5759, 0.7424], ["O", 0.9847, 0.8892, 0.93], ["Hf", 0.2852, 0.3574, 0.8919], ["O", 0.307, 0.805, 0.8079], ["Hf", 0.1859, 0.519, 0.9378], ["B", 0.6543, 0.4925, 0.7687], ["O", 0.4376, 0.5729, 0.7077], ["B", 0.3795, 0.2007, 0.9371], ["O", 0.9995, 0.6779, 0.6639], ["O", 0.7222, 0.4893, 0.7908], ["O", 0.2729, 0.4938, 0.6452], ["B", 0.4055, 0.6625, 0.7208], ["O", 0.9573, 0.4356, 0.6236], ["O", 0.207, 0.861, 0.6403], ["O", 0.1072, 0.9768, 0.8581], ["B", 0.2706, 0.6154, 0.6406], ["O", 0.346, 0.7101, 0.6214], ["O", 0.1607, 0.6121, 0.9047], ["B", 0.6065, 0.8643, 0.7558], ["O", 0.1361, 0.8355, 0.961], ["O", 0.0983, 0.9664, 0.7148], ["O", 0.3415, 0.046, 0.6721], ["B", 0.3208, 0.2355, 0.6385], ["B", 0.3395, 0.0853, 0.7816], ["O", 0.3885, 0.4618, 0.7944], ["O", 0.3953, 0.4693, 0.8532], ["O", 0.697, 0.2149, 0.6509], ["B", 0.6786, 0.3239, 0.643], ["B", 0.5248, 0.2421, 0.7516], ["O", 0.0419, 0.5083, 0.9624], ["O", 0.843, 0.4628, 0.8363], ["Hf", 0.2887, 0.9829, 0.7117], ["O", 0.4627, 0.9879, 0.7231], ["O", 0.8131, 0.4087, 0.7044], ["O", 0.9054, 0.6663, 0.6196], ["B", 0.0236, 0.1549, 0.8047], ["O", 0.5588, 0.3037, 0.695], ["O", 0.9651, 0.8039, 0.7501], ["O", 0.636, 0.998, 0.7539], ["B", 0.1762, 0.1149, 0.8631], ["Hf", 0.3557, 0.3106, 0.8214], ["O", 0.0506, 0.555, 0.7061], ["O", 0.6845, 0.8259, 0.6883], ["B", 0.8686, 0.8832, 0.6322], ["B", 0.5703, 0.0584, 0.7407], ["O", 0.8771, 0.0596, 0.686], ["Hf", 0.9131, 0.1418, 0.8638], ["O", 0.6637, 0.6233, 0.7592]]}, "structure_after_r2scan": {"lattice_angstrom": [[9.567, 5.524, 0.0], [-9.567, 5.524, 0.0], [0.0, 0.0, 47.945]], "sites_fractional": [["Ga", 0.9897, 0.4914, 0.5878], ["Ga", 0.1612, 0.8271, 0.5831], ["Ga", 0.9941, 0.9991, 0.5844], ["Ga", 0.1699, 0.3283, 0.5825], ["Ga", 0.3355, 0.6705, 0.5848], ["Ga", 0.3296, 0.1591, 0.5844], ["Ga", 0.5012, 0.5022, 0.5853], ["Ga", 0.6737, 0.8345, 0.5866], ["Ga", 0.5067, 0.0005, 0.5871], ["Ga", 0.6602, 0.332, 0.5837], ["Ga", 0.8339, 0.6652, 0.585], ["Ga", 0.8283, 0.161, 0.5852], ["N", 0.1595, 0.6602, 0.5727], ["N", 0.3332, 0.9937, 0.5736], ["N", 0.1656, 0.1608, 0.5715], ["N", 0.3305, 0.5006, 0.5716], ["N", 0.5057, 0.8347, 0.5727], ["N", 0.4895, 0.3297, 0.5714], ["N", 0.6677, 0.6644, 0.5718], ["N", 0.8318, 0.0001, 0.5701], ["N", 0.6651, 0.1685, 0.5708], ["N", 0.8301, 0.4969, 0.5714], ["N", 0.0011, 0.8351, 0.5712], ["N", 0.0009, 0.3288, 0.5733], ["Ga", 0.1648, 0.6647, 0.5314], ["Ga", 0.3344, 0.9993, 0.5313], ["Ga", 0.1661, 0.1652, 0.5306], ["Ga", 0.3334, 0.5006, 0.5309], ["Ga", 0.5023, 0.8345, 0.5318], ["Ga", 0.4989, 0.3335, 0.5309], ["Ga", 0.6672, 0.6669, 0.5314], ["Ga", 0.8325, 0.9999, 0.5307], ["Ga", 0.6667, 0.167, 0.531], ["Ga", 0.8332, 0.4997, 0.5313], ["Ga", 0.9996, 0.8336, 0.5307], ["Ga", 0.9992, 0.3326, 0.5317], ["N", 0.0, 0.5, 0.5177], ["N", 0.1667, 0.8333, 0.5177], ["N", 0.0, 0.0, 0.5177], ["N", 0.1667, 0.3333, 0.5177], ["N", 0.3333, 0.6667, 0.5177], ["N", 0.3333, 0.1667, 0.5177], ["N", 0.5, 0.5, 0.5177], ["N", 0.6667, 0.8333, 0.5177], ["N", 0.5, 0.0, 0.5177], ["N", 0.6667, 0.3333, 0.5177], ["N", 0.8333, 0.6667, 0.5177], ["N", 0.8333, 0.1667, 0.5177], ["Ga", 0.0, 0.5, 0.4769], ["Ga", 0.1667, 0.8333, 0.4769], ["Ga", 0.0, 0.0, 0.4769], ["Ga", 0.1667, 0.3333, 0.4769], ["Ga", 0.3333, 0.6667, 0.4769], ["Ga", 0.3333, 0.1667, 0.4769], ["Ga", 0.5, 0.5, 0.4769], ["Ga", 0.6667, 0.8333, 0.4769], ["Ga", 0.5, 0.0, 0.4769], ["Ga", 0.6667, 0.3333, 0.4769], ["Ga", 0.8333, 0.6667, 0.4769], ["Ga", 0.8333, 0.1667, 0.4769], ["N", 0.1667, 0.6667, 0.4635], ["N", 0.3333, 1.0, 0.4635], ["N", 0.1667, 0.1667, 0.4635], ["N", 0.3333, 0.5, 0.4635], ["N", 0.5, 0.8333, 0.4635], ["N", 0.5, 0.3333, 0.4635], ["N", 0.6667, 0.6667, 0.4635], ["N", 0.8333, 1.0, 0.4635], ["N", 0.6667, 0.1667, 0.4635], ["N", 0.8333, 0.5, 0.4635], ["N", 0.0, 0.8333, 0.4635], ["N", 1.0, 0.3333, 0.4635], ["Ga", 0.1667, 0.6667, 0.4227], ["Ga", 0.3333, 1.0, 0.4227], ["Ga", 0.1667, 0.1667, 0.4227], ["Ga", 0.3333, 0.5, 0.4227], ["Ga", 0.5, 0.8333, 0.4227], ["Ga", 0.5, 0.3333, 0.4227], ["Ga", 0.6667, 0.6667, 0.4227], ["Ga", 0.8333, 1.0, 0.4227], ["Ga", 0.6667, 0.1667, 0.4227], ["Ga", 0.8333, 0.5, 0.4227], ["Ga", 0.0, 0.8333, 0.4227], ["Ga", 1.0, 0.3333, 0.4227], ["N", 0.0, 0.5, 0.4093], ["N", 0.1667, 0.8333, 0.4093], ["N", 0.0, 0.0, 0.4093], ["N", 0.1667, 0.3333, 0.4093], ["N", 0.3333, 0.6667, 0.4093], ["N", 0.3333, 0.1667, 0.4093], ["N", 0.5, 0.5, 0.4093], ["N", 0.6667, 0.8333, 0.4093], ["N", 0.5, 0.0, 0.4093], ["N", 0.6667, 0.3333, 0.4093], ["N", 0.8333, 0.6667, 0.4093], ["N", 0.8333, 0.1667, 0.4093], ["Ga", 0.0, 0.5, 0.3685], ["Ga", 0.1667, 0.8333, 0.3685], ["Ga", 0.0, 0.0, 0.3685], ["Ga", 0.1667, 0.3333, 0.3685], ["Ga", 0.3333, 0.6667, 0.3685], ["Ga", 0.3333, 0.1667, 0.3685], ["Ga", 0.5, 0.5, 0.3685], ["Ga", 0.6667, 0.8333, 0.3685], ["Ga", 0.5, 0.0, 0.3685], ["Ga", 0.6667, 0.3333, 0.3685], ["Ga", 0.8333, 0.6667, 0.3685], ["Ga", 0.8333, 0.1667, 0.3685], ["N", 0.1667, 0.6667, 0.3552], ["N", 0.3333, 1.0, 0.3552], ["N", 0.1667, 0.1667, 0.3552], ["N", 0.3333, 0.5, 0.3552], ["N", 0.5, 0.8333, 0.3552], ["N", 0.5, 0.3333, 0.3552], ["N", 0.6667, 0.6667, 0.3552], ["N", 0.8333, 1.0, 0.3552], ["N", 0.6667, 0.1667, 0.3552], ["N", 0.8333, 0.5, 0.3552], ["N", 0.0, 0.8333, 0.3552], ["N", 1.0, 0.3333, 0.3552], ["H", 0.3333, 1.0, 0.3339], ["H", 0.1667, 0.1667, 0.3339], ["H", 0.3333, 0.5, 0.3339], ["H", 0.5, 0.8333, 0.3339], ["H", 0.6667, 0.6667, 0.3339], ["H", 0.6667, 0.1667, 0.3339], ["H", 0.8333, 0.5, 0.3339], ["H", 0.0, 0.8333, 0.3339], ["H", 1.0, 0.3333, 0.3339], ["Ga", 0.0005, 0.502, 0.0], ["Ga", 0.1629, 0.8373, 0.9986], ["Ga", 0.0035, 0.0192, 0.9969], ["Ga", 0.1726, 0.3363, 0.0038], ["Ga", 0.3344, 0.669, 0.9991], ["Ga", 0.3361, 0.1685, 0.9998], ["Ga", 0.5076, 0.5039, 0.0008], ["Ga", 0.6687, 0.8354, 0.9973], ["Ga", 0.5038, 0.0035, 0.9993], ["Ga", 0.6708, 0.3343, 0.9997], ["Ga", 0.8314, 0.6666, 0.0006], ["Ga", 0.8337, 0.1697, 0.0067], ["N", 0.1685, 0.6728, 0.0124], ["N", 0.3328, 0.9989, 0.0125], ["N", 0.17, 0.1678, 0.0144], ["N", 0.3399, 0.5056, 0.0137], ["N", 0.5019, 0.8353, 0.0119], ["N", 0.5032, 0.335, 0.0132], ["N", 0.6692, 0.6729, 0.0142], ["N", 0.8328, 0.001, 0.0129], ["N", 0.6678, 0.1681, 0.0153], ["N", 0.8353, 0.5012, 0.0137], ["N", 0.998, 0.843, 0.0112], ["N", 0.0025, 0.3353, 0.0148], ["Ga", 0.1675, 0.6683, 0.0534], ["Ga", 0.3329, 0.9993, 0.0534], ["Ga", 0.1667, 0.1653, 0.0544], ["Ga", 0.3356, 0.502, 0.0543], ["Ga", 0.5006, 0.8336, 0.0531], ["Ga", 0.5002, 0.3334, 0.0538], ["Ga", 0.6671, 0.6679, 0.0541], ["Ga", 0.8332, 0.9978, 0.0541], ["Ga", 0.6653, 0.1667, 0.0552], ["Ga", 0.8333, 0.4998, 0.054], ["Ga", 0.9998, 0.8353, 0.0529], ["Ga", 0.0009, 0.3347, 0.0553], ["N", 0.0, 0.5, 0.0675], ["N", 0.1667, 0.8333, 0.0675], ["N", 0.0, 0.0, 0.0675], ["N", 0.1667, 0.3333, 0.0675], ["N", 0.3333, 0.6667, 0.0675], ["N", 0.3333, 0.1667, 0.0675], ["N", 0.5, 0.5, 0.0675], ["N", 0.6667, 0.8333, 0.0675], ["N", 0.5, 0.0, 0.0675], ["N", 0.6667, 0.3333, 0.0675], ["N", 0.8333, 0.6667, 0.0675], ["N", 0.8333, 0.1667, 0.0675], ["Ga", 0.0, 0.5, 0.1083], ["Ga", 0.1667, 0.8333, 0.1083], ["Ga", 0.0, 0.0, 0.1083], ["Ga", 0.1667, 0.3333, 0.1083], ["Ga", 0.3333, 0.6667, 0.1083], ["Ga", 0.3333, 0.1667, 0.1083], ["Ga", 0.5, 0.5, 0.1083], ["Ga", 0.6667, 0.8333, 0.1083], ["Ga", 0.5, 0.0, 0.1083], ["Ga", 0.6667, 0.3333, 0.1083], ["Ga", 0.8333, 0.6667, 0.1083], ["Ga", 0.8333, 0.1667, 0.1083], ["N", 0.1667, 0.6667, 0.1217], ["N", 0.3333, 1.0, 0.1217], ["N", 0.1667, 0.1667, 0.1217], ["N", 0.3333, 0.5, 0.1217], ["N", 0.5, 0.8333, 0.1217], ["N", 0.5, 0.3333, 0.1217], ["N", 0.6667, 0.6667, 0.1217], ["N", 0.8333, 1.0, 0.1217], ["N", 0.6667, 0.1667, 0.1217], ["N", 0.8333, 0.5, 0.1217], ["N", 0.0, 0.8333, 0.1217], ["N", 1.0, 0.3333, 0.1217], ["Ga", 0.1667, 0.6667, 0.1625], ["Ga", 0.3333, 1.0, 0.1625], ["Ga", 0.1667, 0.1667, 0.1625], ["Ga", 0.3333, 0.5, 0.1625], ["Ga", 0.5, 0.8333, 0.1625], ["Ga", 0.5, 0.3333, 0.1625], ["Ga", 0.6667, 0.6667, 0.1625], ["Ga", 0.8333, 1.0, 0.1625], ["Ga", 0.6667, 0.1667, 0.1625], ["Ga", 0.8333, 0.5, 0.1625], ["Ga", 0.0, 0.8333, 0.1625], ["Ga", 1.0, 0.3333, 0.1625], ["N", 0.0, 0.5, 0.1759], ["N", 0.1667, 0.8333, 0.1759], ["N", 0.0, 0.0, 0.1759], ["N", 0.1667, 0.3333, 0.1759], ["N", 0.3333, 0.6667, 0.1759], ["N", 0.3333, 0.1667, 0.1759], ["N", 0.5, 0.5, 0.1759], ["N", 0.6667, 0.8333, 0.1759], ["N", 0.5, 0.0, 0.1759], ["N", 0.6667, 0.3333, 0.1759], ["N", 0.8333, 0.6667, 0.1759], ["N", 0.8333, 0.1667, 0.1759], ["Ga", 0.0, 0.5, 0.2167], ["Ga", 0.1667, 0.8333, 0.2167], ["Ga", 0.0, 0.0, 0.2167], ["Ga", 0.1667, 0.3333, 0.2167], ["Ga", 0.3333, 0.6667, 0.2167], ["Ga", 0.3333, 0.1667, 0.2167], ["Ga", 0.5, 0.5, 0.2167], ["Ga", 0.6667, 0.8333, 0.2167], ["Ga", 0.5, 0.0, 0.2167], ["Ga", 0.6667, 0.3333, 0.2167], ["Ga", 0.8333, 0.6667, 0.2167], ["Ga", 0.8333, 0.1667, 0.2167], ["N", 0.1667, 0.6667, 0.23], ["N", 0.3333, 1.0, 0.23], ["N", 0.1667, 0.1667, 0.23], ["N", 0.3333, 0.5, 0.23], ["N", 0.5, 0.8333, 0.23], ["N", 0.5, 0.3333, 0.23], ["N", 0.6667, 0.6667, 0.23], ["N", 0.8333, 1.0, 0.23], ["N", 0.6667, 0.1667, 0.23], ["N", 0.8333, 0.5, 0.23], ["N", 0.0, 0.8333, 0.23], ["N", 1.0, 0.3333, 0.23], ["H", 0.3333, 1.0, 0.2513], ["H", 0.1667, 0.1667, 0.2513], ["H", 0.3333, 0.5, 0.2513], ["H", 0.5, 0.8333, 0.2513], ["H", 0.6667, 0.6667, 0.2513], ["H", 0.6667, 0.1667, 0.2513], ["H", 0.8333, 0.5, 0.2513], ["H", 0.0, 0.8333, 0.2513], ["H", 1.0, 0.3333, 0.2513], ["O", 0.2895, 0.1145, 0.6283], ["Hf", 0.6269, 0.6828, 0.7166], ["O", 0.8713, 0.7184, 0.8523], ["O", 0.9729, 0.3132, 0.6768], ["O", 0.578, 0.2022, 0.7533], ["O", 0.1324, 0.1973, 0.8161], ["B", 0.0856, 0.2394, 0.7609], ["B", 0.1747, 0.2123, 0.7102], ["O", 0.1185, 0.2136, 0.7351], ["B", 0.6891, 0.7388, 0.7817], ["O", 0.7693, 0.7429, 0.8021], ["O", 0.1709, 0.4574, 0.8701], ["O", 0.2696, 0.675, 0.7236], ["O", 0.978, 0.0007, 0.6219], ["O", 0.9946, 0.0942, 0.9611], ["O", 0.84, 0.8938, 0.8753], ["O", 0.5357, 0.0467, 0.6241], ["O", 0.9879, 0.1319, 0.7769], ["O", 0.0033, 0.5268, 0.8612], ["O", 0.1118, 0.2112, 0.6859], ["O", 0.3069, 0.2189, 0.7087], ["O", 0.6785, 0.6454, 0.924], ["O", 0.6735, 0.8318, 0.959], ["B", 0.671, 0.1303, 0.6324], ["O", 0.8345, 0.8998, 0.7231], ["O", 0.6587, 0.8441, 0.7777], ["B", 0.6866, 0.5999, 0.95], ["O", 0.8894, 0.0729, 0.8242], ["B", 0.1624, 0.8062, 0.801], ["B", 0.161, 0.6947, 0.7147], ["O", 0.3356, 0.4992, 0.9155], ["O", 0.1641, 0.6341, 0.6576], ["O", 0.2399, 0.5878, 0.7914], ["O", 0.5073, 0.7745, 0.7395], ["O", 0.5801, 0.7991, 0.9067], ["O", 0.8059, 0.633, 0.9634], ["O", 0.5063, 0.3742, 0.756], ["B", 0.3488, 0.4657, 0.6313], ["O", 0.0619, 0.1566, 0.8736], ["O", 0.2071, 0.9328, 0.7878], ["B", 0.2897, 0.5188, 0.8534], ["B", 0.9945, 0.7225, 0.7461], ["O", 0.4771, 0.5425, 0.6215], ["B", 0.0379, 0.8413, 0.9438], ["O", 0.0804, 0.2744, 0.9233], ["O", 0.1764, 0.3373, 0.9657], ["O", 0.0252, 0.7063, 0.7993], ["B", 0.9811, 0.2002, 0.6836], ["O", 0.7291, 0.4562, 0.6616], ["B", 0.9178, 0.7281, 0.6461], ["O", 0.2024, 0.8003, 0.6912], ["O", 0.7833, 0.1287, 0.6218], ["B", 0.9583, 0.9023, 0.7301], ["O", 0.3225, 0.6342, 0.8383], ["B", 0.2726, 0.6675, 0.8149], ["O", 0.2697, 0.179, 0.8609], ["B", 0.4122, 0.2782, 0.688], ["O", 0.6865, 0.5631, 0.7011], ["B", 0.6812, 0.4393, 0.6918], ["O", 0.3768, 0.3077, 0.6621], ["B", 0.9198, 0.8498, 0.8611], ["O", 0.3112, 0.2252, 0.9166], ["Hf", 0.4983, 0.6579, 0.9347], ["O", 0.7279, 0.8331, 0.6222], ["B", 0.8851, 0.4077, 0.8508], ["O", 0.5496, 0.5309, 0.9626], ["O", 0.6606, 0.2927, 0.9632], ["O", 0.5286, 0.0385, 0.9625], ["O", 0.1432, 0.3754, 0.769], ["O", 0.8036, 0.067, 0.9051], ["B", 0.1449, 0.7549, 0.6631], ["O", 0.4839, 0.1739, 0.9302], ["B", 0.5615, 0.1671, 0.9523], ["B", 0.2743, 0.0065, 0.6486], ["O", 0.8824, 0.8223, 0.6552], ["O", 0.3102, 0.1575, 0.9627], ["O", 0.3368, 0.1218, 0.7568], ["B", 0.9056, 0.5181, 0.7202], ["Hf", 0.9377, 0.4599, 0.6644], ["O", 0.3344, 0.6452, 0.9603], ["B", 0.0822, 0.2228, 0.9499], ["O", 0.3734, 0.1639, 0.8045], ["O", 0.8649, 0.2796, 0.8591], ["Hf", 0.7773, 0.8893, 0.9178], ["O", 0.6132, 0.3453, 0.6196], ["B", 0.7933, 0.9436, 0.6981], ["O", 0.1296, 0.7745, 0.7366], ["B", 0.246, 0.4679, 0.7861], ["Hf", 0.8367, 0.6135, 0.8173], ["B", 0.0926, 0.5208, 0.8795], ["O", 0.2711, 0.3187, 0.6217], ["O", 0.8979, 0.5809, 0.7441], ["O", 0.9665, 0.8721, 0.928], ["Hf", 0.2451, 0.3176, 0.8932], ["O", 0.26, 0.7841, 0.8145], ["Hf", 0.1599, 0.4909, 0.9391], ["B", 0.599, 0.4874, 0.772], ["O", 0.4226, 0.589, 0.7097], ["B", 0.3706, 0.1851, 0.9369], ["O", 0.9905, 0.6867, 0.6644], ["O", 0.6514, 0.475, 0.7959], ["O", 0.2663, 0.5024, 0.6454], ["B", 0.3896, 0.6767, 0.7233], ["O", 0.9545, 0.4507, 0.6244], ["O", 0.2002, 0.8686, 0.6415], ["O", 0.0609, 0.9499, 0.8557], ["B", 0.2601, 0.6227, 0.6412], ["O", 0.3302, 0.7145, 0.621], ["O", 0.1115, 0.5643, 0.9058], ["B", 0.5851, 0.8748, 0.7593], ["O", 0.1216, 0.8259, 0.9597], ["O", 0.077, 0.9724, 0.7157], ["O", 0.3224, 0.054, 0.674], ["B", 0.3086, 0.2413, 0.639], ["B", 0.3041, 0.0687, 0.7845], ["O", 0.3454, 0.4442, 0.7971], ["O", 0.3597, 0.4455, 0.8557], ["O", 0.6994, 0.2387, 0.6518], ["B", 0.6715, 0.342, 0.6437], ["B", 0.479, 0.2398, 0.7556], ["O", 0.0202, 0.484, 0.9636], ["O", 0.803, 0.4303, 0.8336], ["Hf", 0.2662, 0.9864, 0.7137], ["O", 0.444, 0.0006, 0.7255], ["O", 0.7961, 0.4201, 0.7049], ["O", 0.8991, 0.6776, 0.62], ["B", 0.9953, 0.1302, 0.8061], ["O", 0.5434, 0.3173, 0.6955], ["O", 0.9404, 0.8082, 0.7507], ["O", 0.6025, 0.0052, 0.76], ["B", 0.1284, 0.0873, 0.862], ["Hf", 0.3282, 0.2954, 0.8233], ["O", 0.0336, 0.5635, 0.7075], ["O", 0.6708, 0.8383, 0.6893], ["B", 0.8584, 0.8902, 0.6326], ["B", 0.5404, 0.0666, 0.7455], ["O", 0.8622, 0.0734, 0.6875], ["Hf", 0.8618, 0.1035, 0.8656], ["O", 0.6292, 0.6233, 0.7615]]}, "definitions": "The barrier for holes is the channel's valence edge less the insulator's, and that for electrons is the insulator's conduction edge less the channel's. By our own rule, the glass's valence edge passes over one filled level for every 20 anions, which in oxides usually puts it 0.2 to 0.7 eV under the highest, and with nitrogen can put it further. Its conduction edge passes over up to as many empty levels that are spread over fewer than ten atoms.", "run_times": ["r²SCAN and HSE06 on the channel's crystal (4 atoms): 11 s on 16 vCPUs (Intel Xeon).", "melt, quench and vibrations of the glass with PET-MAD, 6 runs (117 atoms): 2,475 to 3,810 s each on 4 vCPUs (AMD EPYC).", "r²SCAN relaxation of the glass in the DFT code, 6 runs (117 atoms): 193 to 796 s each on 16 vCPUs (AMD EPYC).", "levels of the glass in the DFT code, once with HSE06 and twice with dielectric-dependent PBE0, 6 runs (117 atoms): 282 to 565 s each on 16 vCPUs (AMD EPYC, Intel Xeon).", "melt and quench of the insulator on the channel with PET-MAD, 10 runs (307 atoms): 824 to 2,450 s each on 16 vCPUs (AMD EPYC, Intel Xeon).", "r²SCAN relaxation of the stack in the DFT code, 10 runs (397 atoms): 597 to 1,536 s each on 16 vCPUs (Intel Xeon)."]}